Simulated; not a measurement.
{"formula": "La5Pd2Au2", "space_group": "Cmce", "property": "Bader charges", "method": {"name": "r²SCAN, with Bader's analysis of the density", "program": "our DFT code", "known_error": "In our tests on over 100 crystals, our DFT code's and VASP's mean charges of an element differed by 0.01 e in the median, and by about 0.3 e at most, in perchlorates, where our DFT code's match a calculation with all the electrons."}, "notes": ["Sites are numbered by element in the order of the structure's list, and are given only where an element's atoms differ by 0.05 e or more.", "A Bader charge is not an oxidation state: in a salt it's usually smaller, and in an alloy it also counts how the atoms share the space.", "Our own script averages the atoms' charges, and gives any maximum of the density on a bond between two like atoms of a non-metal or metalloid to those atoms.", "Electrons between the atoms, as in an electride, count as an atom's unless the density has a maximum there.", "The values leave out spin–orbit coupling."], "structure": {"cell": {"a": 16.347, "b": 7.707, "c": 7.999}, "sites": [["La", "4a", 0, 0, 0], ["La", "16g", 0.1364, 0.1695, 0.3297], ["Pd", "8f", 0, 0.128, 0.6284], ["Au", "8d", 0.2082, 0, 0]], "relaxed_in": "r²SCAN", "starting_structure": "a calculated one from the Alexandria database"}, "values": {"mean_charges_e": {"La": 1.32, "Pd": -1.6, "Au": -1.71}, "charges_of_unlike_sites_e": {"La1": 1.16, "La2": 1.37}, "mean_basin_volumes_Å3": {"La": 24.4, "Pd": 29.4, "Au": 35.5}}, "ground_state": {"method": "r²SCAN", "program": "our DFT code", "energy_above_hull_meV_per_atom": 55, "magnetic_order": "none"}, "run_times": {"this_property": ["Our DFT code, r²SCAN single point with Bader charges (18 atoms, 200 k-points): 46 s on 16 vCPUs (Intel Xeon)."]}}